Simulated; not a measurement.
{"formula": "Ca3SbP", "space_group": "R3c", "property": "Bader charges", "method": {"name": "r²SCAN+rVV10, with Bader's analysis of the density", "program": "our DFT code", "known_error": "In our tests on over 100 crystals, our DFT code's and VASP's mean charges of an element differed by 0.01 e in the median, and by about 0.3 e at most, in perchlorates, where our DFT code's match a calculation with all the electrons."}, "notes": ["A Bader charge is not an oxidation state: in a salt it's usually smaller, and in an alloy it also counts how the atoms share the space.", "Our own script averages the atoms' charges, and gives any maximum of the density on a bond between two like atoms of a non-metal or metalloid to those atoms.", "The values leave out spin–orbit coupling.", "The remaining notes are on the crystal's structure and ground state.", "The gap in r²SCAN+rVV10 is typically 20 to 30% too narrow, by our tests."], "caution": "The crystal's structure or ground state is in some doubt; see the notes after the results.", "values": {"mean_charges_e": {"Ca": 1.42, "Sb": -2.1, "P": -2.16}, "mean_basin_volumes_Å3": {"Ca": 16.2, "Sb": 64.4, "P": 42.1}}, "structure": {"cell": {"a": 7.636, "c": 18.436}, "sites": [["Ca", "18b", 0.0178, 0.415, 0], ["Sb", "6a", 0, 0, 0.4725], ["P", "6a", 0, 0, 0.2391]], "relaxed_in": "r²SCAN+rVV10", "starting_structure": "a calculated one from the Alexandria database"}, "ground_state": {"method": "r²SCAN+rVV10", "program": "our DFT code", "energy_above_hull_meV_per_atom": 39, "magnetic_order": "none"}, "notes_on_the_results": {"notes": ["The remaining notes are on the crystal's structure and ground state.", "The crystal lies 39 meV per atom above another structure of this formula, one from Alexandria in space group Pnma."]}, "run_times": {"this_property": ["Our DFT code, r²SCAN+rVV10 single point with Bader charges (10 atoms, 5×5×5 k-mesh): 25 s on 4 vCPUs (AMD EPYC)."]}}